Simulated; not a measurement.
{"conductor": "TiSi2 (C54)", "space_group": "Fddd", "boundary": "(101) twin boundary", "disorientation_deg": 59, "guest": "P in place of Si", "series": ["The resistance that guests add to the (101) twin boundary of TiSi2 (C54)", "The resistance that P adds to conductors' grain boundaries"], "method": "Landauer transmission at zero bias between two semi-infinite perfect crystals, from plane-wave PAW DFT in our DFT code, in r²SCAN, PBEsol and LAK (the meta-GGA of Lebeda, Aschebrock and Kümmel), all on one structure. The junction's potential comes from a slab of 138 atoms, with about 15 Å or more of each crystal, k-points that span 38 Å or more, a Gaussian smearing of 0.1 eV and no search for lower electronic states. Each crystal's potential comes from a bulk run of its own. The plane waves fade out smoothly around 360 eV in r²SCAN, 330 eV in PBEsol and 570 eV in LAK. The conductance per area, G, is averaged over the electrons' energies at 300 K, with the atoms at rest, and is summed over 1,083 inequivalent k-points in r²SCAN, which the program refined. With G₁ and G₂ the perfect crystals' ballistic conductances, the specific resistance is 1/G − (1/G₁ + 1/G₂)/2, a formula that takes the arriving electrons' directions to be randomised. 1 fΩ m² is 10⁻¹⁵ Ω m². Those sizes and methods are of the cell with 2.49 guests per nm². The clean boundary has the same cutoffs, in its own repeat.", "structure_found_by": "The clean boundary is flat, ordered and at 0 K. 928 trials on interatomic potentials, ranked by the learned potential PET-MAD, proposed its forms, at the crystal's own composition. r²SCAN relaxed the best in a periodic bicrystal, whose boundaries are about 14 Å apart, and this is the lowest that ended soundly, or the simplest that ties with it. It was then set between two perfect crystals at r²SCAN's lattice, which were held at the offset of that bicrystal's grains, and r²SCAN relaxed the 19 Å between them again, in a slab with about 7 Å or more of each. At 1.24 guests per nm², a learned potential proposed the guest's sites, r²SCAN relaxed 4 of them, and the lowest sound one was taken. Each denser cell starts from that site in a smaller repeat, with no new search, so it needn't be the lowest form at its coverage, and whether it would form wasn't calculated. Every cell was relaxed as a bicrystal with guests at one of its two boundaries, whose grains could part and slide, and then between perfect crystals as the clean one was. The guests are an ordered array, and not a random one. The dilute guest had no moment over 0.1 μB, so no cell has spin.", "tests": "On 15 ordered grain boundaries in 11 conductors, 25 Å of each crystal in the slab changed the resistance by at most 0.5%. Relaxing a region about 10 Å thicker around each of those boundaries changed its resistance by at most 2%. As a second code, SIESTA with TBtrans repeated 200 of our smaller ordered boundaries in PBEsol, on the same structures and by the same formula. Of those, 95 had a guest, and 183 were drawn at random. It gave no result on 2 more. Our DFT code's whole resistance differed from SIESTA's by a median 1.3%, and by at most 20%. In seven null tests, in which the guest was the host's own atom in a shaken supercell, the resistance came within 1.5% of the clean boundary's, and our margin for a real change is twice that. Without the refined run, what the guests add in the main method moved by a median 0.2% of the clean boundary's resistance, and by at most 3%, in 51 cells of 19 cases. A null test at copper's coherent twin was then 3.6% off, so without that run the margin is 7% at a boundary that reflects under a tenth.", "lab_check": "We found no usable measurement of what a known amount of an impurity adds to a boundary's resistance. On elemental metals' clean boundaries this method missed its lab check, as in earlier studies, since real polycrystals resisted up to several times as much.", "the_dilute_site": {"about": "In r²SCAN, PBEsol and RPBE, on r²SCAN's structures, scaled to each method's lattice, at a fixed length and at 0 K. A negative energy favours the boundary over the guest's lowest such site in the bulk. In 20 tests, twice the area moved such an energy by about 0.04 eV on average (3 to 6% of the mean size), and by 0.2 eV at most. The lab check above isn't of these energies.", "sort": "in place of Si", "distance_from_the_boundary's_plane_A": 0.0, "segregation_energy_eV": {"r²SCAN": 0.1, "PBEsol": 0.08, "RPBE": 0.08}}, "by_coverage": [{"guests_per_nm2": 1.24, "guests'_spacing_along_their_rows_and_between_those_A": [9.6, 8.4], "doubts": ["Some of these results are doubtful; see the notes after them."], "results": {"r²SCAN": {"specific_resistance_fOhm_m2": 1.09, "conductance_per_fOhm_m2": 0.3789, "perfect_crystal's_ballistic_conductance_per_fOhm_m2": 0.644, "percent_of_channels_reflected": 41.1, "program's_estimate_of_the_k_sum's_error_in_the_conductance_percent": 0.6}, "PBEsol": {"specific_resistance_fOhm_m2": 1.08, "conductance_per_fOhm_m2": 0.38, "perfect_crystal's_ballistic_conductance_per_fOhm_m2": 0.643, "percent_of_channels_reflected": 40.9, "program's_estimate_of_the_k_sum's_error_in_the_conductance_percent": 0.6}, "LAK": {"specific_resistance_fOhm_m2": 1.07, "conductance_per_fOhm_m2": 0.3821, "perfect_crystal's_ballistic_conductance_per_fOhm_m2": 0.647, "percent_of_channels_reflected": 41.0, "program's_estimate_of_the_k_sum's_error_in_the_conductance_percent": 0.6}}, "clean_boundary's_specific_resistance_fOhm_m2": {"r²SCAN": 0.982, "PBEsol": 0.97, "LAK": 0.965}, "added_resistance_fOhm_m2": {"r²SCAN": 0.104, "PBEsol": 0.106, "LAK": 0.107}, "added_as_percent_of_the_clean": {"r²SCAN": 11, "PBEsol": 11, "LAK": 11}, "agreement": "All 3 methods with a value have it raise the resistance, by 11%.", "in_r²SCAN": {"guest's_neighbours_within_1.25_times_its_shortest_bonds_A": {"Ti": [2.48, 2.48, 2.64, 2.69, 2.69], "Si": [2.53, 2.53, 2.8, 2.8, 2.87, 3.07]}, "widening_over_the_clean_boundary_A": 0.0, "grains'_slide_from_the_start_A": 0.0, "largest_change_in_a_distance_under_3.5_A_from_the_start_A": 0.01, "guest's_Bader_charge_e": -1.21}, "notes_on_the_results": {"doubts": ["In r²SCAN and PBEsol and LAK this cell or the clean one lacks the second, refined self-consistent run, so their difference is less sure."]}}, {"guests_per_nm2": 2.49, "guests'_spacing_along_their_rows_and_between_those_A": [4.9, 8.2], "doubts": ["Some of these results are doubtful; see the notes after them."], "results": {"r²SCAN": {"specific_resistance_fOhm_m2": 1.18, "conductance_per_fOhm_m2": 0.3658, "perfect_crystal's_ballistic_conductance_per_fOhm_m2": 0.644, "percent_of_channels_reflected": 43.2, "program's_estimate_of_the_k_sum's_error_in_the_conductance_percent": 0.6}, "PBEsol": {"specific_resistance_fOhm_m2": 1.17, "conductance_per_fOhm_m2": 0.367, "perfect_crystal's_ballistic_conductance_per_fOhm_m2": 0.643, "percent_of_channels_reflected": 42.9, "program's_estimate_of_the_k_sum's_error_in_the_conductance_percent": 0.6}, "LAK": {"specific_resistance_fOhm_m2": 1.17, "conductance_per_fOhm_m2": 0.3686, "perfect_crystal's_ballistic_conductance_per_fOhm_m2": 0.647, "percent_of_channels_reflected": 43.1, "program's_estimate_of_the_k_sum's_error_in_the_conductance_percent": 0.6}}, "clean_boundary's_specific_resistance_fOhm_m2": {"r²SCAN": 0.982, "PBEsol": 0.97, "LAK": 0.965}, "added_resistance_fOhm_m2": {"r²SCAN": 0.199, "PBEsol": 0.2, "LAK": 0.203}, "added_as_percent_of_the_clean": {"r²SCAN": 20, "PBEsol": 21, "LAK": 21}, "agreement": "All 3 methods with a value have it raise the resistance, by 20% to 21%.", "in_r²SCAN": {"guest's_neighbours_within_1.25_times_its_shortest_bonds_A": {"Ti": [2.52, 2.53, 2.63, 2.68, 2.68], "Si": [2.53, 2.53, 2.8, 2.8, 2.9, 3.09, 3.15, 3.15]}, "widening_over_the_clean_boundary_A": 0.01, "grains'_slide_from_the_start_A": 0.0, "largest_change_in_a_distance_under_3.5_A_from_the_start_A": 0.05, "guest's_Bader_charge_e": -1.21}, "notes_on_the_results": {"doubts": ["In r²SCAN and PBEsol and LAK this cell or the clean one lacks the second, refined self-consistent run, so their difference is less sure."]}}], "the_boundary": {"about": "In r²SCAN, for the clean boundary in the periodic bicrystal. A bond joins unlike atoms within 3.47 Å. An atom is disturbed if its neighbours lie, as a root mean square, over a tenth of the shortest bond from their places in either grain.", "lattice_constants_A": [4.779, 8.228, 8.521], "energy_J_m2": 0.306, "excess_volume_A3_per_A2": -0.12, "repeat's_area_A2": 40.2, "the_boundary's_plane_is": "a mirror", "disturbed_atoms_per_nm2": 14.9, "net_bonds_missing_per_nm2": 0.0, "shortest_distances_A": {"bicrystal": {"Si–Si": 2.5, "Si–Ti": 2.52, "Ti–Ti": 3.14}, "bulk": {"Si–Si": 2.52, "Si–Ti": 2.55, "Ti–Ti": 3.19}}}, "structure_at_2.49_guests_per_nm2": {"guest's_place_among_the_atoms_between_counted_from_0": 28, "repeat_in_the_plane_A": [[8.228, 0.0, 0.0], [0.0, 4.885, 0.0]], "lower_crystal": {"fills_the_heights_below_A": 5.15, "vectors_A": [[0.0, 4.885, 0.0], [-8.228, 0.0, 0.0], [4.114, -1.1688, 2.0841]], "atoms_A": [["Ti", 5.145, 3.079, 8.276], ["Ti", 3.088, 1.806, 6.192], ["Si", -0.307, 0.532, 4.108], ["Si", 2.368, 0.532, 4.108], ["Si", 0.311, 1.806, 6.192], ["Si", 5.864, 1.806, 6.192]]}, "atoms_between_A": [["Ti", 1.027, 4.244, 6.186], ["Ti", 3.092, 1.802, 6.186], ["Si", 0.316, 1.8, 6.18], ["Si", 5.864, 1.812, 6.194], ["Si", 3.805, 4.243, 6.184], ["Si", 6.483, 4.255, 6.194], ["Si", 2.365, 3.074, 8.262], ["Si", 1.756, 0.632, 8.262], ["Si", 7.92, 3.08, 8.258], ["Si", 4.427, 0.639, 8.261], ["Ti", 5.148, 3.085, 8.288], ["Ti", 7.202, 0.643, 8.287], ["Si", 0.317, 4.34, 10.317], ["Ti", 3.094, 4.351, 10.334], ["Si", 3.812, 1.904, 10.331], ["Ti", 1.026, 1.902, 10.344], ["Si", 5.878, 4.382, 10.365], ["Si", 6.472, 1.943, 10.369], ["Si", 1.792, 3.209, 12.367], ["Si", 2.371, 0.751, 12.38], ["Si", 7.937, 0.732, 12.4], ["Si", 4.408, 3.191, 12.43], ["Ti", 5.156, 0.746, 12.474], ["Ti", 7.208, 3.176, 12.512], ["Si", 5.721, 2.206, 14.473], ["Si", 6.497, 4.639, 14.473], ["Ti", 3.016, 2.025, 14.473], ["Ti", 1.025, 4.452, 14.473], ["P", 0.387, 2.007, 14.473], ["Si", 3.708, 4.469, 14.473], ["Ti", 7.209, 3.178, 16.435], ["Ti", 5.156, 0.747, 16.473], ["Si", 4.409, 3.192, 16.517], ["Si", 7.937, 0.734, 16.546], ["Si", 2.371, 0.752, 16.567], ["Si", 1.793, 3.21, 16.58], ["Si", 6.473, 1.945, 18.578], ["Si", 5.879, 4.383, 18.582], ["Ti", 1.027, 1.904, 18.603], ["Si", 3.812, 1.906, 18.616], ["Ti", 3.095, 4.353, 18.612], ["Si", 0.317, 4.342, 18.63], ["Ti", 5.149, 3.086, 20.659], ["Ti", 7.203, 0.644, 20.659], ["Si", 4.428, 0.64, 20.686], ["Si", 7.922, 3.081, 20.689], ["Si", 1.757, 0.633, 20.685], ["Si", 2.367, 3.075, 20.685], ["Ti", 3.094, 1.803, 22.761], ["Ti", 1.028, 4.245, 22.761], ["Si", 3.806, 4.245, 22.763], ["Si", 6.484, 4.257, 22.753], ["Si", 0.317, 1.801, 22.767], ["Si", 5.865, 1.813, 22.753]], "upper_crystal": {"fills_the_heights_above_A": 23.797, "vectors_A": [[0.0, -4.885, 0.0], [8.228, 0.0, 0.0], [-4.114, 1.1688, 2.0841]], "atoms_A": [["Ti", 3.089, 1.807, 22.755], ["Ti", 5.146, 3.081, 20.671], ["Si", 8.54, 4.354, 18.587], ["Si", 5.866, 4.354, 18.587], ["Si", 7.923, 3.081, 20.671], ["Si", 2.369, 3.081, 20.671]]}}, "notes_on_the_results": {"doubts": ["In r²SCAN the guest hardly binds to this boundary, if at all, so it wouldn't gather there. Its site lies 0.0 Å from the plane."]}, "run_times": ["r²SCAN relaxation between two leads, in our DFT code (90 atoms): 9 s on one H200.", "r²SCAN relaxation of a bicrystal and its third vector, in our DFT code, 2 runs (84 to 168 atoms): 9 to 12 s each on one H100.", "r²SCAN relaxation of a bicrystal and its third vector, in our DFT code, 2 runs (84 to 168 atoms): 26 to 53 s each on 32 vCPUs (AMD EPYC).", "r²SCAN relaxation between two leads, in our DFT code, 2 runs (90 to 180 atoms): 10 to 14 s each on one H100.", "r²SCAN transmission in our DFT code, 2 runs (138 to 276 atoms): 108 to 251 s each on one H100.", "PBEsol transmission in our DFT code, 2 runs (138 to 276 atoms): 98 to 233 s each on one H100.", "LAK transmission in our DFT code, 3 runs (138 to 276 atoms): 87 to 381 s each on one H100.", "r²SCAN transmission in our DFT code (138 atoms): 451 s on 32 vCPUs (AMD EPYC).", "PBEsol transmission in our DFT code (138 atoms): 385 s on 32 vCPUs (AMD EPYC)."]}